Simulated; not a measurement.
{"formula": "K2Ge(OH)6", "space_group": "R-3", "property": "effective masses", "method": {"name": "r²SCAN without spin–orbit coupling or phonons, as the bare bands' conductivity masses, averaged over each edge's carriers at 300 K", "program": "The DFT code and BoltzTraP2 26.3.1", "known_error": "We have no test on bands as narrow as its holes', whose masses depend strongly on the functional, and whose real carriers often hop as small polarons, while in our tests the electrons' masses of 12 semiconductors were 8% off HSE06's."}, "notes": ["A carrier's mass is the harmonic mean over directions.", "The distance to the next band is the least at one k-point, among the states within 0.1 eV of the edge.", "Coordinates of k are in the reciprocal axes of the conventional cell.", "The remaining notes are on the crystal's structure and ground state.", "The gap in r²SCAN is typically 20 to 30% too narrow, by our tests."], "structure": {"cell": {"a": 6.39, "c": 12.329}, "sites": [["K", "6c", 0, 0, 0.2889], ["Ge", "3a", 0, 0, 0], ["O", "18f", 0.0572, 0.4722, 0.7547], ["H", "18f", 0.0226, 0.5785, 0.7981]], "relaxed_in": "r²SCAN", "starting_structure": "a calculated one, made by putting other elements into a structure from the Materials Project or the Crystallography Open Database and relaxing it with the learned potential PET-OMat"}, "values": {"electron_mass_mₑ": 0.44, "electron_masses_by_direction_mₑ": {"in the ab plane": 0.45, "along c": 0.44}, "electron_density_of_states_mass_mₑ": 0.44, "effective_density_of_conduction_states_at_300_K_per_cm3": 7.3e+18, "conduction_bottom_at": "Γ", "distance_to_the_next_conduction_band_eV": 3.26, "hole_mass_mₑ": 9.8, "hole_masses_by_direction_mₑ": {"in the ab plane": 14, "along c": 6.1}, "hole_density_of_states_mass_mₑ": 21, "effective_density_of_valence_states_at_300_K_per_cm3": 2.3e+21, "valence_top_at": "near k = (0.22, −0.08, 0.25)", "distance_to_the_next_valence_band_eV": 0.0}, "ground_state": {"method": "r²SCAN", "program": "dft", "energy_above_hull_meV_per_atom": 0, "magnetic_order": "none"}, "run_times": {"this_property": ["r²SCAN single point with band energies, 2 runs (15 atoms, 4×4×4 k-mesh): 9 s (bands at 70 k-points) and 11 s (bands at 1 k-point) on 4 vCPUs.", "r²SCAN single point with band energies, 4 runs (15 atoms, 4×4×4 k-mesh): from 4 s (bands at 134 k-points) to 8 s (bands at 283 k-points) on 16 vCPUs, summing to 24 s.", "BoltzTraP2, band interpolation and Boltzmann transport (15 atoms, 6 bands, 463 irreducible k-points): 7 s on 4 vCPUs (Intel Xeon).", "Together these used 8.2 vCPU-minutes."]}}